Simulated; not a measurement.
{"formula": "C28H16Cu2FeN12", "space_group": "P-1", "property": "point defect", "of": {"defect": "Si on N's site", "site": ["N", "2i", 0.1166, 0.0879, 0.8591]}, "method": {"name": "r²SCAN+rVV10 supercell at one k-point, searched from several starting structures in PBEsol, corrected for its size, and set against HSE06's band edges", "program": "VASP 6.6.1, with our DFT code for the band edges and the permittivity, and pydefect 0.10.1 for the correction", "known_error": "Twenty-four acceptors' levels were 0.26 eV from measured ones on average, and mostly too deep; formation energies were 0.5 eV off for Schottky and Frenkel pairs, nearly all in halides, and a like calculation of neutral oxygen vacancies was 0.8 eV off."}, "notes": ["Charges from +1 to −1 were calculated, in a supercell of 118 atoms whose images lie 9.3 Å apart. There, at one mean-value k-point, away from Γ, VASP relaxed twelve defect structures with PBEsol, and then, with r²SCAN+rVV10, the best at each charge that the defect held. A relaxation stops, often at its first step in the second functional, once it is predicted to gain under 4 meV more in the first or 8 meV in the second, and that gain is counted. One that runs out of steps may have up to 50 meV left. The size correction (after Kumagai and Oba) uses a static permittivity of 3.6 to 4.7 by axis. Of three sites it is on the one that is lowest at a charge of −1, by 1.17 and 2.70 eV in PBEsol. Its other charges were started only there, and on another site its levels may differ. Of the six sites that N has, only three were calculated.", "Only the nearest neighbours are listed, so longer bonds may be left out. HSE06 may make the gap of a non-magnetic compound of Fe far too wide, as it does pyrite's by over 1 eV, so levels may lie nearer one edge or both than is given. The edges' error also passes into the formation energies of charged states, and of those with a shallow or localised carrier.", "The remaining notes are on the crystal's structure and ground state.", "The gap in r²SCAN+rVV10 is typically 20 to 30% too narrow, by our tests."], "caution": "Some of these results are doubtful; see the notes after them.", "structure": {"cell": {"a": 6.69, "b": 7.605, "c": 13.37, "alpha": 75.41, "beta": 84.65, "gamma": 80.38}, "sites": [["Fe", "1a", 0, 0, 0], ["Cu", "2i", 0.4348, 0.398, 0.082], ["C", "2i", 0.0087, 0.8386, 0.2177], ["C", "2i", 0.0361, 0.6034, 0.7638], ["C", "2i", 0.0604, 0.2433, 0.6825], ["C", "2i", 0.0617, 0.7098, 0.6646], ["C", "2i", 0.0892, 0.6588, 0.3881], ["C", "2i", 0.1902, 0.5702, 0.8314], ["C", "2i", 0.2449, 0.7796, 0.6368], ["C", "2i", 0.2688, 0.242, 0.6592], ["C", "2i", 0.2742, 0.8943, 0.5364], ["C", "2i", 0.275, 0.2205, 0.0748], ["C", "2i", 0.3149, 0.651, 0.0364], ["C", "2i", 0.3172, 0.0879, 0.8375], ["C", "2i", 0.3939, 0.7401, 0.7091], ["C", "2i", 0.3969, 0.1599, 0.7389], ["N", "2i", 0.1166, 0.0879, 0.8591], ["N", "2i", 0.1721, 0.1294, 0.0511], ["N", "2i", 0.1988, 0.7872, 0.0223], ["N", "2i", 0.2175, 0.5731, 0.4399], ["N", "2i", 0.2918, 0.9892, 0.4547], ["N", "2i", 0.3662, 0.6381, 0.8052], ["H", "2i", 0.0557, 0.259, 0.3902], ["H", "2i", 0.1034, 0.4526, 0.2094], ["H", "2i", 0.1686, 0.8395, 0.1974], ["H", "2i", 0.1736, 0.4882, 0.9099], ["H", "2i", 0.3256, 0.3065, 0.5825], ["H", "2i", 0.4137, 0.0283, 0.9017], ["H", "2i", 0.4405, 0.8478, 0.2754], ["H", "2i", 0.4641, 0.2055, 0.3108]], "relaxed_in": "r²SCAN+rVV10", "starting_structure": "a measured one from the Crystallography Open Database"}, "values": {"host_band_gap_eV": 2.72, "stable_charges": [0, -1], "transition_levels": [{"charges": "0/-1", "above_valence_band_eV": 1.43, "below_conduction_band_eV": 1.29}], "formation_energy_with_fermi_level_at_valence_band_top_eV": {"0": 5.34, "-1": 6.77}, "formation_energy_with_fermi_level_in_mid_gap_eV": 5.34, "growth_for_these_energies": {"chemical_potentials_from_elements_at_0_K_eV": {"Si": -3.0, "N": -0.14}, "in_equilibrium_with": ["the phases into which the crystal would decompose, in its place", "elemental C", "solid NH₃ from the Materials Project", "solid C₃H₆N₆", "solid Si₂N₃H from Alexandria"]}, "unpaired_electrons": {"0": 1, "-1": 0}, "capture_of_a_carrier": {"charge_before": -1, "captures": "hole", "zero_phonon_line_eV": 1.43, "relaxation_energy_eV": 0.16, "mean_phonon_energy_meV": 68, "huang_rhys_factor": 2.3, "classical_barrier_to_nonradiative_capture_eV": 2.6, "emission_peak_if_radiative_eV": 1.28, "emission_width_at_300_K_eV": 0.26}}, "ground_state": {"method": "r²SCAN+rVV10", "program": "our DFT code", "energy_above_hull_meV_per_atom": 283, "magnetic_order": "none"}, "notes_on_the_results": {"notes": ["Aligned by the mean electrostatic potential, HSE06's valence-band top lies 0.83 eV below r²SCAN+rVV10's, and its conduction-band bottom 0.39 eV above r²SCAN+rVV10's, whose gap is 1.50 eV with the supercell's settings. Unless it is said below, a deep level stays put while those edges move, so its depth changes by that edge's shift.", "At a charge of −1, it has 2 C at 1.78 Å, where N had 2 C at 1.34 Å, and 2 H atoms have moved 0.8 to 0.9 Å off their sites. At a charge of 0, with one unpaired electron and 80% of the atoms' spin on one Fe, it has 2 C at 1.77 Å, where N had 2 C at 1.34 Å, and 2 H atoms have moved 0.8 to 0.9 Å off their sites.", "By these energies the crystal can't form from H₂ and N₂ at 1000 K and 1 bar (−0.71 eV for H and −1.03 eV for N), so, of the growths that its competing phases allow, the one that needs the least of those gases is taken, whether or not it is the best. These energies put the crystal 283 meV per atom above its competing phases of other formulas, so it is taken as level with them, which narrows the chemical potentials' range or fixes them.", "At a charge of −1 the defect can capture a hole from the valence-band top, which frees 1.43 eV. The atoms then move, by 1.1 amu^½ Å in mass-weighted distance, and give 0.16 eV to phonons, so the emission peaks at 1.28 eV. Of that relaxation, 0.06 eV is the correction for the cell's size, mostly for the ions' polarisation beyond it. The motion and its forces are only those within the cell. By the forces that set off that motion, the phonons' mean energy is 68 meV, and so the Huang–Rhys factor is 2.3. That makes the band 0.24 eV wide at half its height in the cold, and 0.26 eV at 300 K. The two states' parabolas cross 2.6 eV up, which is the classical barrier to capture without light. Any error in HSE06's gap passes into these energies. Stiff modes rule the phonons' mean energy, so the Huang–Rhys factor is a lower bound. In our tests in GaN, this method's emission peaks were 0.15 to 0.9 eV too low.", "With the Fermi level at the valence-band top, the formation energy is 7.43 eV at a charge of +1. By these runs that charge is never stable, and in a larger cell the defect may not keep it.", "No growth is in equilibrium with so unstable a crystal. Its own atoms' chemical potentials are on average 0.28 eV higher than those that are used, and one element's may be many times that, which would shift the formation energies, but not the levels.", "The remaining notes are on the crystal's structure and ground state.", "Its volume ends 6% smaller than in the measured structure from which it began. The calculation leaves out thermal and zero-point expansion."]}, "run_times": {"this_property": ["Our DFT code, r²SCAN single point, 2 runs (59 atoms): 10 s (18 k-points) and 24 s (80 k-points) on 16 vCPUs (AMD EPYC).", "Our DFT code, r²SCAN single point with band energies, 4 runs (59 atoms): from 16 s (18 k-points, bands at 15 k-points) to 33 s (18 k-points, bands at 88 k-points) on 16 vCPUs (AMD EPYC), summing to 95 s.", "Our DFT code, HSE06 single point with band energies (59 atoms, 18 k-points, bands at 6 k-points): 7.2 min on 32 vCPUs (AMD EPYC).", "Our DFT code, r²SCAN DFPT Γ-point phonons, permittivity and Born charges with their ground state (59 atoms, 40 k-points, further k-points of its own for the field's response): 7.5 min on 16 vCPUs (Intel Xeon).", "pydefect, finite-size charge corrections, 12 runs: 2 to 4 s each on 4 vCPUs, summing to 35 s.", "Its runs, timed or not, include those on the perfect crystal, and any on an element, but not those behind its hull of competing phases."]}}